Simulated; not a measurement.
{"formula": "Cs4Bi2O5", "space_group": "Cm", "property": "Bader charges", "method": {"name": "r²SCAN+rVV10, with Bader's analysis of the density", "program": "our DFT code", "known_error": "In our tests on over 100 crystals, our DFT code's and VASP's mean charges of an element differed by 0.01 e in the median, and by about 0.3 e at most, in perchlorates, where our DFT code's match a calculation with all the electrons."}, "notes": ["A Bader charge is not an oxidation state: in a salt it's usually smaller, and in an alloy it also counts how the atoms share the space.", "Our own script averages the atoms' charges, and gives any maximum of the density on a bond between two like atoms of a non-metal or metalloid to those atoms.", "The values leave out spin–orbit coupling.", "The remaining notes are on the crystal's structure and ground state.", "Without spin–orbit coupling, a wide gap in r²SCAN+rVV10 of an oxide of Bi is typically within about 10% of the measured edge of absorption."], "structure": {"cell": {"a": 10.449, "b": 6.966, "c": 8.296, "beta": 99.58}, "sites": [["Cs", "2a", 0, 0, 0], ["Cs", "2a", 0.0148, 0, 0.5197], ["Cs", "2a", 0.3318, 0, 0.3596], ["Cs", "2a", 0.6608, 0, 0.6415], ["Bi", "2a", 0.3617, 0, 0.8469], ["Bi", "2a", 0.6626, 0, 0.1901], ["O", "2a", 0.5621, 0, 0.9482], ["O", "4b", 0.072, 0.2776, 0.2812], ["O", "4b", 0.3747, 0.2191, 0.6907]], "relaxed_in": "r²SCAN+rVV10", "starting_structure": "a calculated one from the Open Quantum Materials Database"}, "values": {"mean_charges_e": {"Cs": 0.82, "Bi": 1.53, "O": -1.27}, "mean_basin_volumes_Å3": {"Cs": 35.6, "Bi": 31.2, "O": 18.6}}, "ground_state": {"method": "r²SCAN+rVV10", "program": "our DFT code", "energy_above_hull_meV_per_atom": 28, "magnetic_order": "none"}, "run_times": {"this_property": ["Our DFT code, r²SCAN+rVV10 single point with Bader charges (11 atoms, 144 k-points): 9 s on 16 vCPUs (AMD EPYC)."]}}